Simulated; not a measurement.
{"property": "binding energies and charge levels of a defect pair", "host": "monoclinic ZrO₂", "formula": "ZrO2", "space_group": "P2_1/c", "defect": "Al on a site of Zr next to Ga on a site of Zr", "symbol": "Al_Zr–Ga_Zr", "method": "The defects' values and the gaps are calculated by DFT, and not measured. The main ones are the hybrid HSE06's, with PBE0's and r²SCAN's beside them where those were obtained. The program is the DFT code, a plane-wave PAW code, at 420 eV, with one mean-value k-point in each supercell. In every functional the cell is held at r²SCAN's lattice, and the host's sites and the distances between them are r²SCAN's. At each charge r²SCAN relaxed many starts in the small cell (sites, bonds made or broken, spins and random moves), and the best of those in the main cell. HSE06 then relaxed the best few at the charges that might be stable, with further starts where a carrier might settle on one atom. PBE0, whose gap is wider, relaxed HSE06's lowest states again. Charged cells have Kumagai and Oba's correction (Phys. Rev. B 89, 195205), by our own code, with the static permittivity. Band edges are the perfect crystal's in the same functional, a hybrid's from a coarse mesh plus r²SCAN's change to a fine one, and they aren't shifted to the measured gap. As a check of the size, r²SCAN's lowest structures were relaxed again in the large cell. There is no spin–orbit coupling, dispersion term or vibrational energy. Each run's spin is collinear and fixed. Open shells with no net spin were tried only on dangling bonds in a covalent crystal, or where some moments had turned over by themselves. Holes on separate anions were mostly tried only with parallel spins, so their net spin is undecided.", "known_error": "Against 60 measured levels of pairs, most of them in Si and none a deep one in an oxide, this method's HSE06 missed by 0.09 eV on average and by at most 0.42, so close levels or spins may be in the wrong order, and 14 of the 60 came out metastable or at or beyond a band's edge. Against 18 measured binding energies HSE06 missed by 0.21 eV on average and by at most 0.74, nearly always binding too strongly. Other functionals' values weren't checked against measurements. Levels in wide-gap oxides and nitrides are probably less sure, since they move with the share of exact exchange. The large cell moved about 95% of r²SCAN's levels and bindings by 0.09 eV or less, though it tends to move a layered host's further. Searching 61 defects again, with three times the random moves, found a lower state in HSE06 for 5 of them, by 0.2 to 0.5 eV, and at 7 of 183 stable charges.", "definitions": "The two parts are nearest neighbours of their kinds of site, and an interstitial lies beside its partner or on an atom beside it. A binding energy is the separate parts' energy less the pair's, so it's positive where they attract. At a fixed charge the parts share it in the cheapest way that their counted states allow, which may leave a hole (h⁺) or an electron (e⁻) to the crystal. At a given Fermi level each has its own stable charge, and electrons come and go at that level. A neutral defect is the lowest of its neutral state and its charged ones with their carriers given to the crystal, at the band's edge or self-trapped. Each charge has the lowest sites, shape and spin that were found for it, so a level may join states on unlike sites. Levels are thermodynamic. Stable charges, structures and unlabelled values are HSE06's. A level at or just beyond an edge is of a localised state, and may lie inside the real gap, above all where HSE06's is too narrow. Another functional's values are for the same charges, from its own valence band, and may lie outside its own gap. They're left out where no such state was obtained in it, or its lowest isn't counted. A state isn't counted if a carrier has over 30% of its weight spread on the far half of the atoms, so shallow, hydrogen-like levels are missing, and such a donor or acceptor shows as charged across the gap. Nor is one in which the host breaks down at an extreme charge, by joining its anions with more holes than the parts bring or by further atoms leaving their sites, though most that have a milder charge's shape do count, as do most pairs with v_O at +2. Such states weren't searched in full. A state's energy is its cell's less the perfect cell's, with its electrons exchanged at the valence band's top and no reservoir for its atoms. Its nearest atoms are in Å from its middle. An atom's moment is the spin in its share of the cell, which can be a neighbour's dangling bond's. A small v is a vacancy.", "notes_with_values_in_HSE06_unless_they_name_another_method": ["Some of these results are doubtful; see the notes after them."], "band_gap_eV": {"HSE06": 5.21, "PBE0": 5.97, "r2SCAN": 4.16}, "binding_energies": {"at_fixed_charge": [{"reaction": "Al_Zr(+1) + Ga_Zr(+1) → Al_Zr–Ga_Zr(+2)", "doubt": "Undecided, since in HSE06 it would move by -0.9 eV with the rearranged states that aren't counted.", "binding_eV": {"HSE06": 1.64, "PBE0": 1.64}}, {"reaction": "Al_Zr(+1) + Ga_Zr(0) → Al_Zr–Ga_Zr(+1)", "binding_eV": {"HSE06": 1.71, "PBE0": 1.71}}, {"reaction": "Al_Zr(0) + Ga_Zr(0) → Al_Zr–Ga_Zr(0)", "doubt": "Undecided, since in HSE06 it would move by -0.5 eV with the rearranged states that aren't counted.", "binding_eV": {"HSE06": 1.72, "PBE0": 1.72, "r2SCAN": 1.37, "r2SCAN_in_the_large_cell": 1.35}}, {"reaction": "Al_Zr(-1) + Ga_Zr(-1) → Al_Zr–Ga_Zr(-2)", "binding_eV": {"HSE06": 0.11, "PBE0": 0.11, "r2SCAN": 0.07, "r2SCAN_in_the_large_cell": 0.03}}], "by_fermi_level_in_HSE06": [{"fermi_level": "the host's own trapped hole's", "reaction": "Al_Zr(+1) + Ga_Zr(+2) + e⁻ → Al_Zr–Ga_Zr(+2)", "doubt": "Undecided, since in HSE06 it would move by -2.3 eV with the rearranged states that aren't counted.", "binding_eV": {"HSE06": 1.56}}, {"fermi_level": "mid-gap", "reaction": "Al_Zr(-1) + Ga_Zr(-1) → Al_Zr–Ga_Zr(-2)", "binding_eV": {"HSE06": 0.11}}, {"fermi_level": "the conduction band's bottom", "reaction": "Al_Zr(-1) + Ga_Zr(-1) → Al_Zr–Ga_Zr(-2)", "binding_eV": {"HSE06": 0.11}}], "between_neutral_defects_in_HSE06": {"binding_eV": {"HSE06": 1.72}, "with_their_carriers_in_the_crystal": []}, "further_apart_in_r2SCAN": {"charge": -2, "about": "Some pairings beyond nearest neighbours, on the nearest pair's kinds of site, each relaxed once at its spin, with no search. A negative energy means that it's bound more strongly.", "pairings": [{"sites_apart_Å": 4.56, "energy_above_the_nearest_pair_eV": {"r2SCAN": 0.13}}]}}, "stable_charges_in_HSE06": [2, 1, 0, -2], "charge_transition_levels": [{"transition": "(+2/+1)", "above_valence_band_eV": {"HSE06": 0.42, "PBE0": 0.8}, "below_conduction_band_in_HSE06_eV": 4.79}, {"transition": "(+1/0)", "above_valence_band_eV": {"HSE06": 0.53, "PBE0": 0.91}, "below_conduction_band_in_HSE06_eV": 4.68}, {"transition": "(0/-2)", "above_valence_band_eV": {"HSE06": 1.66, "PBE0": 2.04, "r2SCAN": 0.85, "r2SCAN_in_the_large_cell": 0.86}, "below_conduction_band_in_HSE06_eV": 3.55}], "levels_of_metastable_charges_between": [{"transition": "(0/-1)", "above_valence_band_eV": {"HSE06": 2.14, "r2SCAN": 1.16}, "below_conduction_band_in_HSE06_eV": 3.06}, {"transition": "(-1/-2)", "above_valence_band_eV": {"HSE06": 1.17, "r2SCAN": 0.54}, "below_conduction_band_in_HSE06_eV": 4.04}], "parts_alone": {"Al_Zr": {"stable_charges_in_HSE06": [1, 0, -1], "charge_transition_levels": [{"transition": "(+1/0)", "above_valence_band_eV": {"HSE06": 0.54, "PBE0": 0.92, "r2SCAN": 0.0, "r2SCAN_in_the_large_cell": -0.01}, "below_conduction_band_in_HSE06_eV": 4.67}, {"transition": "(0/-1)", "above_valence_band_eV": {"HSE06": 0.91, "PBE0": 1.3, "r2SCAN": 0.26, "r2SCAN_in_the_large_cell": 0.25}, "below_conduction_band_in_HSE06_eV": 4.3}]}, "Ga_Zr": {"stable_charges_in_HSE06": [2, 1, 0, -1], "charge_transition_levels": [{"transition": "(+2/+1)", "above_valence_band_eV": {"HSE06": 0.26, "PBE0": 0.63}, "below_conduction_band_in_HSE06_eV": 4.95}, {"transition": "(+1/0)", "above_valence_band_eV": {"HSE06": 0.48, "PBE0": 0.86}, "below_conduction_band_in_HSE06_eV": 4.73}, {"transition": "(0/-1)", "above_valence_band_eV": {"HSE06": 0.78, "PBE0": 1.17, "r2SCAN": 0.15, "r2SCAN_in_the_large_cell": 0.14}, "below_conduction_band_in_HSE06_eV": 4.42}]}}, "states": [{"method": "HSE06", "charge": 2, "stable_for_fermi_levels_eV": [0.0, 0.42], "net_spin_μB": 2, "structure": "One Ga lies 0.38 Å from a 7-fold site of Zr, with 6 O at 1.90 to 2.40 Å. One Al lies 0.45 Å from a 7-fold site of Zr, with 5 O at 1.84 to 1.93 Å. Those two atoms are 3.93 Å apart. Of the host's other atoms, these have drawn together: O–O from 2.80 to 1.45 Å. Of the host's other atoms, these have drawn apart: O–Zr from 2.05 to 2.81 Å. Its largest moments, in μB, are 0.86 on O, 0.84 on O and 0.10 on O.", "energy_eV": {"HSE06": 4061.943}, "of_which_Kumagai_Oba_correction_eV": -0.274, "nearest_atoms": ["Ga 0.16 -1.19 -1.56", "Al -0.16 1.19 1.56", "O 1.05 0.42 0.41", "O -1.47 -0.05 1.91", "O 0.38 2.70 2.52", "O -1.59 2.03 0.66", "O 0.82 -2.21 -0.10", "O -1.53 -2.03 -1.88", "O 0.81 0.24 2.93", "O 1.20 -2.45 -2.71", "O -0.94 0.48 -1.69", "O 1.52 0.12 -2.40", "O -0.99 0.22 -3.12", "O 0.86 3.05 -0.11", "O 3.61 3.19 -1.76"], "next_state_found": {"method": "HSE06", "higher_by_eV": {"HSE06": 1.71}, "net_spin_μB": 4, "structure": "One Al lies 0.47 Å from a 7-fold site of Zr, with 5 O at 1.82 to 2.07 Å. One Ga lies 0.41 Å from a 7-fold site of Zr, with 6 O at 1.85 to 2.15 Å. Those two atoms are 4.18 Å apart. Its largest moments, in μB, are 0.90 on O, 0.88 on O, 0.86 on O, 0.64 on O and 0.40 on O."}}, {"method": "HSE06", "charge": 1, "stable_for_fermi_levels_eV": [0.42, 0.53], "net_spin_μB": 1, "structure": "One Ga lies 0.34 Å from a 7-fold site of Zr, with 6 O at 1.90 to 2.40 Å. One Al lies 0.43 Å from a 7-fold site of Zr, with 5 O at 1.83 to 1.94 Å. Those two atoms are 3.87 Å apart. Of the host's other atoms, these have drawn together: O–O from 2.80 to 1.45 Å. Of the host's other atoms, these have drawn apart: O–Zr from 2.05 to 2.83 Å. Its largest moments, in μB, are 0.83 on O and 0.11 on O.", "energy_eV": {"HSE06": 4062.361}, "of_which_Kumagai_Oba_correction_eV": -0.184, "nearest_atoms": ["Ga 0.15 -1.17 -1.53", "Al -0.15 1.17 1.53", "O 1.06 0.40 0.40", "O -1.49 -0.07 1.90", "O 0.35 2.68 2.53", "O -1.61 2.00 0.67", "O 0.80 -2.24 -0.10", "O 0.79 0.23 2.93", "O -1.55 -2.03 -1.86", "O -0.96 0.47 -1.69", "O 1.17 -2.45 -2.69", "O 1.51 0.14 -2.41", "O -1.02 0.19 -3.11", "O 0.85 3.03 -0.10"], "next_state_found": {"method": "HSE06", "higher_by_eV": {"HSE06": 0.32}, "net_spin_μB": 1, "structure": "One Ga lies 0.34 Å from a 7-fold site of Zr, with 6 O at 1.90 to 2.34 Å. One Al lies 0.47 Å from a 7-fold site of Zr, with 6 O at 1.83 to 2.04 Å. Those two atoms are 3.93 Å apart. Of the host's other atoms, these have drawn together: O–O from 2.80 to 1.48 Å. Of the host's other atoms, these have drawn apart: O–Zr from 2.16 to 3.04 Å. Its largest moments, in μB, are 0.85 on O."}}, {"method": "HSE06", "charge": 0, "stable_for_fermi_levels_eV": [0.53, 1.66], "net_spin_μB": 0, "structure": "One Ga lies 0.43 Å from a 7-fold site of Zr, with 5 O at 1.87 to 2.32 Å. One Al lies 0.42 Å from a 7-fold site of Zr, with 6 O at 1.85 to 2.17 Å. Those two atoms are 4.21 Å apart. Of the host's other atoms, these have drawn together: O–O from 2.55 to 1.46 Å. Of the host's other atoms, these have drawn apart: Zr–O from 2.07 to 2.95 Å.", "energy_eV": {"HSE06": 4062.886}, "of_which_Kumagai_Oba_correction_eV": 0, "nearest_atoms": ["Ga -0.32 1.28 1.64", "Al 0.32 -1.28 -1.64", "O -0.13 0.16 -0.57", "O -1.32 -2.14 -1.69", "O -1.33 -0.22 2.10", "O -1.76 2.25 0.90", "O 0.53 2.62 2.67", "O 1.37 -2.54 -2.59", "O -0.42 -0.35 -3.16", "O 0.91 0.38 0.43", "O 1.06 -2.27 -0.06", "O 1.91 0.05 -2.27", "O 1.07 0.06 3.04", "O 1.11 2.94 -0.04"], "next_state_found": {"method": "HSE06", "higher_by_eV": {"HSE06": 0.17}, "net_spin_μB": 0, "structure": "One Al lies 0.47 Å from a 7-fold site of Zr, with 5 O at 1.81 to 2.18 Å. One Ga lies 0.39 Å from a 7-fold site of Zr, with 6 O at 1.91 to 2.22 Å. Those two atoms are 4.20 Å apart. Of the host's other atoms, these have drawn together: O–O from 2.55 to 1.46 Å. Of the host's other atoms, these have drawn apart: O–Zr from 2.07 to 2.78 Å."}}, {"method": "HSE06", "charge": -1, "stable_for_fermi_levels_eV": null, "net_spin_μB": 1, "structure": "One Ga lies on a 7-fold site of Zr, with 5 O at 1.91 to 2.40 Å. One Al lies 0.37 Å from a 7-fold site of Zr, with 6 O at 1.88 to 2.04 Å. Those two atoms are 4.00 Å apart. Its largest moments, in μB, are 0.81 on O and 0.11 on O.", "energy_eV": {"HSE06": 4065.03}, "of_which_Kumagai_Oba_correction_eV": 0.323}, {"method": "HSE06", "charge": -2, "stable_for_fermi_levels_eV": [1.66, 5.21], "net_spin_μB": 0, "structure": "One Al lies on a 7-fold site of Zr, with 6 O at 1.88 to 2.28 Å. One Ga lies on a 7-fold site of Zr, with 5 O at 1.92 to 2.07 Å. Those two atoms are 4.13 Å apart.", "energy_eV": {"HSE06": 4066.198}, "of_which_Kumagai_Oba_correction_eV": 0.787, "nearest_atoms": ["Al 0.23 -1.51 -1.39", "Ga -0.23 1.51 1.39", "O -1.29 -0.42 -1.55", "O -1.19 2.97 2.19", "O 1.12 -0.46 -0.04", "O -1.78 0.40 1.10", "O -0.70 -2.93 -0.49", "O -0.41 -2.19 -3.08", "O 0.62 0.21 2.66", "O 1.81 -2.58 -2.08", "O 1.38 2.46 0.55", "O -0.88 2.20 -0.45", "O 1.45 0.05 -2.51", "O 1.20 2.74 3.26", "O 1.69 -2.85 0.68"], "next_state_found": {"method": "HSE06", "higher_by_eV": {"HSE06": 0.03}, "net_spin_μB": 0, "structure": "One Al lies on a 7-fold site of Zr, with 6 O at 1.87 to 2.08 Å. One Ga lies 0.57 Å from a 7-fold site of Zr, with 4 O at 1.87 to 1.97 Å. Those two atoms are 3.46 Å apart."}}, {"method": "HSE06", "charge": -3, "stable_for_fermi_levels_eV": null, "net_spin_μB": 1, "structure": "One Al lies on a 7-fold site of Zr, with 6 O at 1.87 to 2.10 Å. One Ga lies 0.53 Å from a 7-fold site of Zr, with 4 O at 1.95 to 2.48 Å. Those two atoms are 3.53 Å apart. Its largest moments, in μB, are 0.51 on Ga.", "energy_eV": {"HSE06": 4071.523}, "of_which_Kumagai_Oba_correction_eV": 1.347}, {"method": "HSE06", "charge": -4, "stable_for_fermi_levels_eV": null, "net_spin_μB": 0, "structure": "One Al lies 0.30 Å from a 7-fold site of Zr, with 6 O at 1.82 to 2.19 Å. One Ga lies 0.39 Å from a 7-fold site of Zr, with 7 O at 2.17 to 2.77 Å. Those two atoms are 3.64 Å apart.", "energy_eV": {"HSE06": 4076.668}, "of_which_Kumagai_Oba_correction_eV": 2.094}], "search": {"charges_tried": [-6, -5, -4, -3, -2, -1, 0, 1, 2], "r2SCAN_relaxations_in_the_small_cell": 652, "r2SCAN_relaxations_in_the_main_cell": 70, "HSE06_relaxations": 37}, "host_crystal": {"lattice": "relaxed in r²SCAN", "primitive_cell_Å": ["5.1540 0.0000 -0.0098", "0.0000 5.2256 0.0000", "-0.8618 0.0000 5.2606"], "atoms_Å": ["Zr 0.9036 0.2201 1.5249", "Zr 3.3885 5.0055 3.7259", "Zr 3.8195 2.8328 1.0956", "Zr 0.4727 2.3927 4.1552", "O -0.1904 3.8812 2.7459", "O 4.4826 1.3444 2.5049", "O 4.0516 1.2684 5.1352", "O 0.2405 3.9572 0.1156", "O 1.6574 0.8734 3.4432", "O 2.6348 4.3522 1.8076", "O 2.2039 3.4861 4.4379", "O 2.0883 1.7394 0.8129"], "static_permittivity_in_r2SCAN_xx_yy_zz": [22.5, 21.0, 16.8], "supercells": {"small": {"atoms": 72, "nearest_image_Å": 9.6}, "main": {"atoms": 144, "nearest_image_Å": 12.5, "matrix": [[-1, -2, -1], [1, -2, 1], [-2, 1, 1]], "k_point": [0.23, -0.23, 0.208]}, "large": {"atoms": 288, "nearest_image_Å": 16}}}, "notes_on_the_results": {"notes_with_values_in_HSE06_unless_they_name_another_method": ["Al_Zr–Ga_Zr(+2) has more bonds between the host's anions than at -2, so its further holes may be held by the rearranged host as much as by the defect.", "Al_Zr–Ga_Zr(+1) has more bonds between the host's anions than at -2, so its further holes may be held by the rearranged host as much as by the defect.", "Al_Zr–Ga_Zr(+1) has a state in which atoms of the host have joined or left their sites to take the further holes, which isn't counted. It would lie under the less positive charges for a Fermi level below 1.31 eV. The state that is given lies 0.79 eV above it.", "Al_Zr–Ga_Zr(+2) has a state in which atoms of the host have joined or left their sites to take the further holes, which isn't counted. It would lie under the less positive charges for a Fermi level below 0.86 eV. The state that is given lies 0.77 eV above it.", "Al_Zr(+1) has a state in which atoms of the host have joined or left their sites to take the further holes, which isn't counted. It would lie under the less positive charges for a Fermi level below 1.12 eV. The state that is given lies 0.79 eV above it.", "Al_Zr(+2) has a state in which atoms of the host have joined or left their sites to take the further holes, which isn't counted. It would lie under the less positive charges for a Fermi level below 1.07 eV.", "Ga_Zr(+1) has a state in which atoms of the host have joined or left their sites to take the further holes, which isn't counted. It would lie under the less positive charges for a Fermi level below 1.09 eV. The state that is given lies 0.91 eV above it.", "Ga_Zr(+2) has a state in which atoms of the host have joined or left their sites to take the further holes, which isn't counted. It would lie under the less positive charges for a Fermi level below 0.99 eV. The state that is given lies 1.46 eV above it.", "In HSE06 the host traps a hole by itself, 0.17 eV from the band's edge, so a further one that a defect holds no more than 0.05 eV deeper isn't counted."]}, "run_times": ["search of many r²SCAN relaxations, four at a time, in the small cell, 11 runs (72 atoms): 759 to 1,839 s each on 16 vCPUs (AMD EPYC).", "r²SCAN relaxation, in the main cell, 72 runs: 39 to 443 s each on 8 vCPUs (AMD EPYC, Intel Xeon).", "HSE06 band edges, in the primitive cell (12 atoms): 15 s on 32 vCPUs (AMD EPYC).", "r²SCAN band edges, in the primitive cell, 2 runs (12 atoms): 4 to 33 s each on 32 vCPUs (AMD EPYC).", "HSE06 relaxation, in the main cell, 38 runs: 6 to 35 s each on one H100.", "r²SCAN relaxation, in the large cell, 6 runs: 4 to 11 s each on one H100.", "PBE0 relaxation, in the main cell, 6 runs: 6 to 19 s each on one H100.", "PBE0 band edges, in the primitive cell (12 atoms): 13 s on 32 vCPUs (AMD EPYC)."]}